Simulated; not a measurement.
{"formula": "ScIrIn2", "space_group": "Cmcm", "property": "relaxed structure and formation energy", "method": {"name": "r²SCAN", "program": "dft", "known_error": "On alloys and other crystals with few anions or none in our tests, it missed measured formation enthalpies by 0.05 eV per atom and volumes by 1.5% on average. Its competing phases and elements may have used any of our builds. Put on one zero, their energies agreed within 0.13 meV per atom in nine of ten, but about one magnetic run in fifty ended in another state."}, "notes": ["The values with spin–orbit coupling rest on a further run, with no atom moved. All the others leave it out.", "The hull is built from a list of measured and predicted phases of these elements, in the same method. Most of those were relaxed by a learned potential and then loosely by DFT, which in a few left the potential's cell as it was.", "In our tests the cohesive energies of 22 transition metals missed by 0.4 eV per atom on average, and a compound carries its elements' errors in proportion.", "The states at the Fermi level are averaged over about 0.1 eV.", "The formation energy is relative to hcp Sc (ferromagnetic in r²SCAN, unlike the real metal; the moments lower that metal by about 40 meV per Sc atom), fcc Ir and tetragonal In.", "Our list of phases has no other structure of this formula, so none was compared."], "values": {"formation_energy_eV_per_atom": -0.58, "energy_above_hull_meV_per_atom": 31, "cohesive_energy_eV_per_atom": 4.57, "band_gap_eV": 0.0, "states_at_fermi_level_per_eV_per_atom": 0.48, "unenhanced_sommerfeld_coefficient_mJ_per_K2_per_mol_of_atoms": 1.13, "density_g_per_cm3": 9.47, "volume_Å3_per_atom": 20.47, "magnetic_order": "none", "formation_energy_with_spin_orbit_eV_per_atom": -0.573, "band_gap_with_spin_orbit_eV": 0.0, "states_at_fermi_level_with_spin_orbit_per_eV_per_atom": 0.46, "dimensions_of_bonding": 3, "is_polar": false, "nearest_neighbours_Å": {"Sc–Ir": 2.7, "Ir–In": 2.77}, "neighbours": {"Sc": "3 Ir (2 at 2.70 and 1 at 3.06 Å, the nearest two 91° apart) and 10 In (4 at 3.26, 2 at 3.34 and 4 at 3.35 Å)", "Ir": "3 Sc (2 at 2.70 and 1 at 3.06 Å) and 6 In (4 at 2.77 and 2 at 2.83 Å)", "In": "3 Ir (2 at 2.77 and 1 at 2.83 Å), 3 In (1 at 2.89 and 2 at 3.02 Å) and 5 Sc (2 at 3.26, 1 at 3.34 and 2 at 3.35 Å)"}, "shortest_distances_of_other_pairs_Å": {"Sc–Sc": 3.84, "Ir–Ir": 3.84}, "lowest_mixture_of_other_formulas": [{"formula": "ScIrIn5", "space_group": "P4/mmm", "share_of_atoms": 0.7, "formation_energy_eV_per_atom": -0.392, "structure_is_from": "Alexandria"}, {"formula": "ScIr", "space_group": "Pm-3m", "share_of_atoms": 0.3, "formation_energy_eV_per_atom": -1.122, "structure_is_from": "the Materials Project"}], "energy_above_that_mixture_meV_per_atom": 31}, "structure": {"cell": {"a": 3.843, "b": 9.914, "c": 8.598}, "sites": [["Sc", "4c", 0, 0.0726, 0.25], ["Ir", "4c", 0, 0.7642, 0.25], ["In", "8f", 0, 0.36, 0.0467]], "relaxed_in": "r²SCAN", "before_relaxation": {"source": "a guess, made by putting other elements into a known structure and scaling its cell", "space_group": "Cmcm", "cell": {"a": 4.236, "b": 9.757, "c": 7.792}, "sites": [["Sc", "4c", 0, 0.0644, 0.25], ["Ir", "4c", 0, 0.7857, 0.25], ["In", "8f", 0, 0.3505, 0.0511]]}}, "notes_on_the_results": {"notes": ["DFT reaches this structure both by itself and after a learned potential has taken the relaxation's first steps. No distortion of lower symmetry was looked for, except any that an order of spins or orbitals brings, so the crystal may be unstable against one.", "No lower state came from starting with parallel or opposed spins."]}, "run_times": {"relaxation_and_ground_state": ["The learned potential PET-MAD, first guess at the structure, which DFT may not use (8 atoms): 16 s on 4 vCPUs (AMD EPYC).", "r²SCAN single point, 8 runs (8 atoms): from 10 s (192 k-points, light settings) to 24 s (192 k-points, spin-polarised, light settings) on 4 vCPUs (AMD EPYC), summing to 2.3 min.", "r²SCAN single point, 4 runs (16 atoms, 96 k-points, spin-polarised, light settings): 12 to 16 s each on 16 vCPUs (AMD EPYC), summing to 55 s.", "r²SCAN relaxation, 2 runs (8 atoms): 11 s (240 k-points, 6 steps) and 17 s (600 k-points, 5 steps) on 16 vCPUs (AMD EPYC).", "r²SCAN relaxation, 2 runs (8 atoms): 15 s (96 k-points, 4 steps) and 27 s (120 k-points, 10 steps) on 4 vCPUs (AMD EPYC).", "r²SCAN single point with band energies (8 atoms, 320 k-points, bands at 238 k-points): 10 s on 16 vCPUs (AMD EPYC).", "r²SCAN single point with density of states (8 atoms, 108 k-points, 864-point k-mesh for the density of states): 19 s on 4 vCPUs (AMD EPYC).", "r²SCAN+SOC single point with density of states (8 atoms, 108 k-points, 864-point k-mesh for the density of states): 19 s on 16 vCPUs (AMD EPYC).", "Together these used 44 vCPU-minutes."]}}